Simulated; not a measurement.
{"formula": "YWN3", "space_group": "P2_1/m", "property": "elastic stiffness", "method": {"name": "r²SCAN, from the stresses under strains of about 1% with the atoms relaxed, at 0 K", "program": "dft", "known_error": "In our tests of r²SCAN on semiconductors and insulators without moments, the bulk modulus was typically 6% from the measured one (167 crystals), and the shear modulus 4%, mostly too high (57)."}, "notes": ["The constants are the independent ones, in Voigt's notation, with x along a and y in the plane of a and b.", "The first three moduli are a polycrystal's, as Hill's means of Reuss's and Voigt's bounds, and they give the sound speeds and the Debye temperature. The hydrostatic bulk modulus is a single crystal's, in the limit of zero pressure. The minimum conductivity is Cahill's estimate of what vibrations alone would carry in the same solid fully disordered, at high temperature, and isn't the crystal's.", "An elastically stable crystal can still have unstable vibrations.", "The values leave out spin–orbit coupling.", "The remaining notes are on the crystal's structure and ground state.", "The gap in r²SCAN is typically 20 to 30% too narrow, by our tests."], "caution": "Some of these results are doubtful; see the notes after them.", "values": {"bulk_modulus_GPa": 103, "shear_modulus_GPa": 46.3, "young_modulus_GPa": 121, "poisson_ratio": 0.3, "elastically_stable": true, "elastic_constants_GPa": {"C11": 222, "C12": 66.3, "C13": 27.3, "C22": 188, "C23": 88.3, "C33": 204, "C44": 88.6, "C55": 19.5, "C66": 42.7, "C15": -0.7, "C25": 30.9, "C35": 13.2, "C46": 22.7}, "density_g_per_cm3": 6.69, "hydrostatic_bulk_modulus_GPa": 97.0, "bulk_modulus_bounds_GPa": [97.0, 109], "shear_modulus_bounds_GPa": [33.6, 59.0], "universal_anisotropy_index": 3.9, "bulk_over_shear_modulus": 2.22, "young_moduli_along_x_y_z_GPa": [189, 101, 163], "linear_compressibilities_along_x_y_z_per_TPa": [2.81, 4.25, 3.25], "longitudinal_sound_speed_km_per_s": 4.96, "transverse_sound_speed_km_per_s": 2.63, "mean_sound_speed_km_per_s": 2.94, "debye_temperature_K": 350, "minimum_lattice_thermal_conductivity_W_per_m_K": 0.91}, "structure": {"cell": {"a": 5.714, "b": 3.633, "c": 7.924, "beta": 108.28}, "sites": [["Y", "2e", 0.2015, 0.25, 0.3998], ["W", "2e", 0.3847, 0.25, 0.8197], ["N", "2e", 0.0728, 0.25, 0.6539], ["N", "2e", 0.5612, 0.25, 0.6637], ["N", "2e", 0.6324, 0.25, 0.0904]], "relaxed_in": "r²SCAN", "starting_structure": "a calculated one from the Materials Project"}, "ground_state": {"method": "r²SCAN", "program": "dft", "energy_above_hull_meV_per_atom": 36, "magnetic_order": "none"}, "notes_on_the_results": {"notes": ["The crystal is so anisotropic that its polycrystal's shear modulus, and what follows from that, is only a rough guide.", "The remaining notes are on the crystal's structure and ground state.", "The crystal lies 36 meV per atom above another structure of this formula, one from our own calculations in space group Pnma."]}, "run_times": {"this_property": ["r²SCAN relaxation in a fixed cell for the elastic constants, 9 runs (10 atoms, 120 k-points): from 6 s (1 step) to 14 s (6 steps) on 16 vCPUs (AMD EPYC), summing to 95 s."]}}